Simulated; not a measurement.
{"formula": "AgAlGeTe4", "space_group": "I-4", "property": "lattice thermal conductivity", "of": {"temperature_K": 300}, "method": {"name": "the phonons' Boltzmann equation with three-phonon, four-phonon and isotope scattering, and wave-like tunnelling between branches, on forces from r²SCAN+rVV10", "program": "The DFT code, phono3py 4.13 and FourPhonon 1.3, with our own scripts for the force constants", "known_error": "In our test of r²SCAN near 300 K on 44 crystals that are bonded in three dimensions, it lay typically 13% above single crystals' measured values and 50% above polycrystals', and one in ten was off by a factor of 2."}, "notes": ["The crystal is taken as perfectly ordered, and any mixing of its elements on one kind of site, as in a solid solution, would usually lower the conductivity, and greatly if their masses differ widely.", "The conductivity is a mean over directions, for the perfect lattice as it is at 0 K, whether or not that survives to this temperature.", "The force constants were fitted to the forces in 206 randomly displaced supercells, with Born charges found by perturbation theory with r²SCAN.", "The strongest bonds set the cubic forces' share, which says little of a loosely held atom.", "The carriers' medians are weighted by the heat that each mode carries, and that of the free path needn't be the product of the other two. These medians follow whichever modes still carry the heat, so more scattering can raise them.", "Branches are counted from the lowest at each wavevector.", "The phonons' mesh has 1,694 wavevectors, and a listed mode's share of the heat is that of all its equivalent wavevectors together. The modes nearest Γ also stand for the longer waves that the mesh misses, so their shares, and those of the lowest frequencies, depend on the mesh.", "Tunnelling between branches is in the conductivity, and is left out of the shares of the heat and of the medians.", "Wavevectors q are in the reciprocal axes of the conventional cell.", "The values leave out spin–orbit coupling.", "The remaining notes are on the crystal's structure and ground state.", "r²SCAN+rVV10 puts Cu's and Ag's filled d levels too high, so such a compound's gap is typically 0.6 to 1.1 eV too narrow, and can close.", "With spin–orbit coupling a gap in r²SCAN+rVV10 is usually too narrow, so it needn't be nearer the real one than the gap without."], "structure": {"cell": {"a": 6.124, "c": 11.541}, "sites": [["Ag", "2a", 0, 0, 0], ["Al", "2c", 0, 0.5, 0.25], ["Ge", "2b", 0, 0, 0.5], ["Te", "8g", 0.2221, 0.2534, 0.6381]], "relaxed_in": "r²SCAN+rVV10", "starting_structure": "a calculated one, made by putting other elements into a structure from the Materials Project or the Crystallography Open Database and relaxing it with the learned potential PET-OMat"}, "values": {"conductivity_W_per_m_K": 2.5, "conductivity_by_axis_W_per_m_K": {"a": 2.5, "b": 2.5, "c": 2.5}, "isotopically_pure_conductivity_W_per_m_K": 2.5, "conductivity_in_100_nm_grains_W_per_m_K": 1.5, "frequency_below_which_heat_is_carried_in_100_nm_grains_cm-1": {"50%": 33, "90%": 63}, "percent_of_heat_by_the_lowest_three_branches_in_100_nm_grains": 79, "lattice_thermal_diffusivity_mm2_per_s": 1.9, "isochoric_heat_capacity_MJ_per_m3_K": 1.28, "heat_carriers": {"median_free_path_nm": 66, "median_speed_km_per_s": 1.6, "median_lifetime_ps": 36, "percent_of_heat_capacity_that_carries_half_the_heat": 0.93}, "frequency_below_which_heat_is_carried_cm-1": {"50%": 28, "90%": 51}, "percent_of_heat_by_frequency_cm-1": {"0 to 10": 5, "10 to 20": 23, "20 to 30": 28, "30 to 40": 26, "40 to 50": 7, "50 to 60": 4, "60 to 70": 3, "over 70": 4}, "percent_of_heat_by_branch": {"1": 34, "2": 30, "3": 24, "4": 2, "5": 2, "6": 2, "7 to 21": 6}, "modes_that_carry_the_most_heat": [{"branch": 3, "at": "q = (1/11, 0, 1/7)", "equivalent_wavevectors": 8, "frequency_cm-1": 21, "speed_km_per_s": 3.2, "lifetime_ps": 53, "percent_of_heat": 3.1}, {"branch": 3, "at": "q = (1/11, 0, 0)", "equivalent_wavevectors": 4, "frequency_cm-1": 15, "speed_km_per_s": 2.9, "lifetime_ps": 86, "percent_of_heat": 2.7}, {"branch": 1, "at": "q = (1/11, 0, 1/7)", "equivalent_wavevectors": 8, "frequency_cm-1": 9, "speed_km_per_s": 1.4, "lifetime_ps": 210, "percent_of_heat": 2.6}, {"branch": 2, "at": "q = (1/11, 0, 0)", "equivalent_wavevectors": 4, "frequency_cm-1": 11, "speed_km_per_s": 2.0, "lifetime_ps": 140, "percent_of_heat": 2.1}, {"branch": 1, "at": "q = (1/11, 0, 0)", "equivalent_wavevectors": 4, "frequency_cm-1": 10, "speed_km_per_s": 2.1, "lifetime_ps": 130, "percent_of_heat": 2.1}, {"branch": 3, "at": "q = (1/11, 1/11, 1/7)", "equivalent_wavevectors": 8, "frequency_cm-1": 28, "speed_km_per_s": 3.1, "lifetime_ps": 39, "percent_of_heat": 2.0}, {"branch": 3, "at": "q = (0, 0, 1/7)", "equivalent_wavevectors": 2, "frequency_cm-1": 12, "speed_km_per_s": 3.0, "lifetime_ps": 160, "percent_of_heat": 1.9}, {"branch": 2, "at": "q = (1/11, 0, 1/7)", "equivalent_wavevectors": 8, "frequency_cm-1": 14, "speed_km_per_s": 2.1, "lifetime_ps": 67, "percent_of_heat": 1.7}], "heat_capacity_weighted_anharmonic_linewidth_percent_of_frequency": 1.5, "cubic_forces_at_classical_thermal_displacements_percent_of_harmonic": 20, "four_phonon_percent_of_heat_carrying_phonons_scattering": 13, "tunnelling_percent_of_conductivity": 2}, "ground_state": {"method": "r²SCAN+rVV10", "program": "dft", "energy_above_hull_meV_per_atom": 0, "magnetic_order": "none"}, "notes_on_the_results": {"notes": ["The conductivity would be 16% higher without four-phonon scattering, and unchanged in the relaxation-time approximation.", "Our own correction for the longest sound waves, which phono3py's mesh samples poorly, gives 10% of the conductivity.", "The grains' walls are taken to scatter every phonon. The conductivity in grains includes 0.05 W/(m K) of tunnelling, which was calculated again with the walls' scattering added to the modes' widths.", "By the fitted force constants, the lowest optical mode at Γ is 45 cm⁻¹, moving the atoms mostly perpendicular to c, with 63% of its kinetic energy on Te and 33% on Ag; and the lowest mode of the waves that double the cell, at q = (1/2, 1/2, 0), is 34 cm⁻¹, moving the atoms mostly perpendicular to c, with 50% of its kinetic energy on Te and 41% on Ag. Under 40 cm⁻¹ the fit can be off by tens of cm⁻¹, and can hide a weak instability. A mode can be low because its atoms are heavy, so these shares needn't show which atom is held most loosely.", "A separate calculation of its harmonic spectrum, by frozen waves, found no imaginary mode at its own wavevectors."]}, "run_times": {"this_property": ["Drawing of randomly displaced supercells: 1 s on 4 vCPUs (AMD EPYC).", "r²SCAN+rVV10 single point, 156 runs: from 7 s (28 atoms, 2×2×2 k-mesh) to 21 s (28 atoms, 12 k-points) on 16 vCPUs (AMD EPYC), summing to 30 min.", "r²SCAN+rVV10 single point, 54 runs (21 atoms): from 14 s (9 k-points) to 26 s (12 k-points) on 4 vCPUs (AMD EPYC), summing to 18 min.", "r²SCAN DFPT permittivity and Born charges with their ground state (7 atoms, 5×5×5 k-mesh, further k-points of its own for the field's response): 94 s on 4 vCPUs (AMD EPYC 9R45).", "phono3py and FourPhonon, phonon Boltzmann transport with three-phonon scattering and randomly sampled four-phonon processes, after a fit of force constants to given forces (7 atoms, 1,694 three-phonon q-points): 3.9 min on 16 vCPUs (AMD EPYC).", "Together these used 10 vCPU-hours."]}}